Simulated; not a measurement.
{"material": "amorphous Hf₀.₆Si₀.₄O₂ on Si", "family": "amorphous insulators on silicon, germanium and other cubic channels", "design": {"channel": "Si", "host": "Hf", "guest": "Si", "share": 0.4, "nitrogen": 0}, "what": "one periodic stack of amorphous Hf₀.₆Si₀.₄O₂ and Si(001), with two interfaces", "formula": "Hf24O96Si104", "method": "A stack is periodic, with two abrupt interfaces on Si(001), and has no native oxide, interlayer, hydrogen or fixed charge. The insulator has just enough extra anions to take the electrons of the faces' cut bonds. The insulator was melted and quenched between the faces by the learned potential PET-MAD, with every mass set to 25 u, under restraints that keep the channel whole, its back bonds free of anions, the anions apart and the film unpolarised. Then r²SCAN relaxed it for up to about eight steps at one k-point, with the channel's inner planes held, and lined up the two sides by the potentials at their atoms. The insulator's edges are medians over 6 cells of the glass alone, which PET-MAD quenched and r²SCAN relaxed. They are from PBE0 with 1/ε∞ of exact exchange, in one snapshot of PET-MAD's zero-point and 300 K vibrations. The channel's edges are HSE06's at r²SCAN's lattice, with the valence edge raised as spin–orbit coupling raises r²SCAN's. The code is our DFT code, but for the channel's lattice and spin–orbit shift and the glass's ε∞, which are VASP's.", "check_against_measurements": {"summary": "This method failed its check, against internal photoemission from one group on 12 channels and photoemission from seven groups on silicon. Between channels, a change in the insulator's conduction edge over the channel's valence edge was 0.68 eV off (root mean square), where 0.5 was allowed and predicting no change gives 0.70. A change of insulator was 0.69 eV off for electrons, against 0.64, and 0.87 for holes, against 0.92. Without silica, both were about twice as far off as predicting no change. Against internal photoemission, the conduction edges of insulators other than silica lay 0.5 eV too low on silicon, on average, and 0.5 eV too high on germanium. Barriers for holes were 0.7 eV too high on average, and Al₂O₃'s and HfO₂'s on silicon 0.9 to 2.3 eV too high. Nine of the alloy channels weren't compared, SiGe among them. The channel's gap, which the barrier for electrons subtracts, is unchecked, as are the density, the permittivity and the bonds.", "properties": {}}, "caveats": ["The potential feels no long-range field, and it sets where the ions near the interface end up, and so the interface's dipole. Melting eight pairs again in r²SCAN moved their mean barriers by up to 0.7 eV, and the standard errors leave that out.", "A stack has a gap if r²SCAN gives it over 0.3 eV at its one k-point. The others are averaged in, and the mean is unsound if they are the majority.", "By our own rule, a cell is partly crystallised if its cations' strongest Bragg peak is over half a perfect crystal's. Glassy ones have 0.15 to 0.4 of it, and some lie between.", "The hybrid's gaps of these glasses can miss those of real films by about 2 eV either way. Silica's is 9.9 eV against a measured 8.9 (Afanas'ev and Stesmans, 2000)."], "against_photoemission": "This very pair wasn't compared. In the check's Hf₀.₇Si₀.₃O₂ on Si, the insulator's conduction edge over the channel's valence edge is 0.37 eV below the median of 2 series of measurements (whose values span 0.5 eV), and the barrier for holes is 1.20 eV above the median of 2 series of measurements (whose values span 0.6 eV). This design may miss by another amount.", "this_stack": {"electron_barrier_ev": 1.845, "hole_barrier_ev": 4.412, "r2scan_gap_at_one_k_point_ev": 1.224}, "mean_of_all_stacks": {"electron_barrier_ev": 1.778, "hole_barrier_ev": 4.477, "percent_with_a_gap": 100.0}, "partly_crystallised": false, "strongest_bragg_peak_of_the_cations": 0.256, "mean_atom_of_the_channel_faces": {"bonds_to_insulator_anions": 2.062, "bonds_to_insulator_cations": 0.0, "bonds_along_the_face": 0.0, "share_with_under_four_bonds": 0.0}, "largest_force_left_ev_angstrom": 0.457, "quench_ps": 14.1, "structure_from_learned_potential": {"lattice_angstrom": [[10.88, 0.0, 0.0], [0.0, 10.88, 0.0], [0.0, 0.0, 31.67]], "sites_fractional": [["Si", 0.0177, 0.0181, 0.4296], ["Si", 0.2309, 0.2176, 0.431], ["Si", 0.9741, 0.5144, 0.4299], ["Si", 0.2807, 0.7562, 0.4283], ["Si", 0.4711, 0.9767, 0.4288], ["Si", 0.8029, 0.275, 0.436], ["Si", 0.5007, 0.5091, 0.4287], ["Si", 0.711, 0.7114, 0.4273], ["Si", 0.1264, 0.3836, 0.3931], ["Si", 0.3688, 0.1189, 0.385], ["Si", 0.1239, 0.8659, 0.3898], ["Si", 0.38, 0.6233, 0.3819], ["Si", 0.6288, 0.3634, 0.3929], ["Si", 0.8831, 0.1296, 0.3869], ["Si", 0.6216, 0.8739, 0.3884], ["Si", 0.8597, 0.6235, 0.3817], ["Si", 0.0064, 0.2577, 0.345], ["Si", 0.2439, 0.9928, 0.3436], ["Si", 0.9968, 0.7496, 0.3442], ["Si", 0.2471, 0.4974, 0.3442], ["Si", 0.5011, 0.2476, 0.3457], ["Si", 0.7504, 0.0018, 0.3459], ["Si", 0.5033, 0.7528, 0.342], ["Si", 0.7395, 0.4892, 0.3431], ["Si", 0.125, 0.125, 0.3006], ["Si", 0.375, 0.375, 0.3006], ["Si", 0.125, 0.625, 0.3006], ["Si", 0.375, 0.875, 0.3006], ["Si", 0.625, 0.125, 0.3006], ["Si", 0.875, 0.375, 0.3006], ["Si", 0.625, 0.625, 0.3006], ["Si", 0.875, 0.875, 0.3006], ["Si", 0.0, 0.0, 0.2576], ["Si", 0.25, 0.25, 0.2576], ["Si", 0.0, 0.5, 0.2576], ["Si", 0.25, 0.75, 0.2576], ["Si", 0.5, 0.0, 0.2576], ["Si", 0.75, 0.25, 0.2576], ["Si", 0.5, 0.5, 0.2576], ["Si", 0.75, 0.75, 0.2576], ["Si", 0.125, 0.375, 0.2147], ["Si", 0.375, 0.125, 0.2147], ["Si", 0.125, 0.875, 0.2147], ["Si", 0.375, 0.625, 0.2147], ["Si", 0.625, 0.375, 0.2147], ["Si", 0.875, 0.125, 0.2147], ["Si", 0.625, 0.875, 0.2147], ["Si", 0.875, 0.625, 0.2147], ["Si", 0.0, 0.25, 0.1718], ["Si", 0.25, 0.0, 0.1718], ["Si", 0.0, 0.75, 0.1718], ["Si", 0.25, 0.5, 0.1718], ["Si", 0.5, 0.25, 0.1718], ["Si", 0.75, 0.0, 0.1718], ["Si", 0.5, 0.75, 0.1718], ["Si", 0.75, 0.5, 0.1718], ["Si", 0.125, 0.125, 0.1288], ["Si", 0.375, 0.375, 0.1288], ["Si", 0.125, 0.625, 0.1288], ["Si", 0.375, 0.875, 0.1288], ["Si", 0.625, 0.125, 0.1288], ["Si", 0.875, 0.375, 0.1288], ["Si", 0.625, 0.625, 0.1288], ["Si", 0.875, 0.875, 0.1288], ["Si", 0.9997, 0.0018, 0.0834], ["Si", 0.248, 0.2474, 0.0848], ["Si", 0.9986, 0.5034, 0.0841], ["Si", 0.2425, 0.7548, 0.0858], ["Si", 0.4993, 0.0018, 0.0839], ["Si", 0.755, 0.2425, 0.0855], ["Si", 0.5035, 0.5012, 0.0875], ["Si", 0.7473, 0.7481, 0.0843], ["Si", 0.1231, 0.3737, 0.0418], ["Si", 0.3707, 0.1244, 0.0395], ["Si", 0.117, 0.8731, 0.0384], ["Si", 0.377, 0.6314, 0.0478], ["Si", 0.6274, 0.3704, 0.0466], ["Si", 0.8754, 0.122, 0.0373], ["Si", 0.6219, 0.8721, 0.0405], ["Si", 0.8706, 0.6255, 0.0389], ["Si", 0.9809, 0.2749, 0.9951], ["Si", 0.2615, 0.9791, 0.9961], ["Si", 0.9693, 0.7702, 0.9929], ["Si", 0.2767, 0.487, 0.0073], ["Si", 0.4831, 0.2771, 0.0021], ["Si", 0.7601, 0.9764, 0.9956], ["Si", 0.4674, 0.7698, 0.9994], ["Si", 0.7637, 0.4696, 0.0008], ["O", 0.3234, 0.1275, 0.7695], ["O", 0.4827, 0.2371, 0.8744], ["O", 0.1034, 0.8355, 0.5285], ["Hf", 0.7227, 0.9508, 0.8184], ["Si", 0.5826, 0.4957, 0.7573], ["O", 0.5036, 0.6987, 0.956], ["O", 0.266, 0.7096, 0.8849], ["O", 0.3579, 0.938, 0.7105], ["O", 0.5408, 0.2406, 0.9576], ["O", 0.8534, 0.6014, 0.8477], ["O", 0.1209, 0.1201, 0.4423], ["Hf", 0.4409, 0.3032, 0.509], ["O", 0.8324, 0.8861, 0.5354], ["O", 0.413, 0.4632, 0.4683], ["Si", 0.5577, 0.0269, 0.5227], ["Si", 0.0523, 0.3281, 0.546], ["Si", 0.7083, 0.6282, 0.8358], ["O", 0.2669, 0.7015, 0.6922], ["Si", 0.8347, 0.1664, 0.624], ["O", 0.2748, 0.0988, 0.6012], ["O", 0.0597, 0.1611, 0.7849], ["O", 0.2984, 0.8186, 0.5837], ["O", 0.3122, 0.61, 0.8092], ["O", 0.815, 0.2237, 0.5771], ["Si", 0.8532, 0.5376, 0.5695], ["O", 0.7127, 0.5064, 0.5498], ["Hf", 0.4093, 0.6026, 0.6779], ["O", 0.0166, 0.2279, 0.8646], ["O", 0.577, 0.9996, 0.7871], ["O", 0.8449, 0.5588, 0.6192], ["Si", 0.3278, 0.4652, 0.8002], ["O", 0.6852, 0.0963, 0.5311], ["O", 0.3723, 0.8697, 0.4421], ["O", 0.1167, 0.9776, 0.7421], ["Si", 0.1648, 0.77, 0.57], ["Hf", 0.1991, 0.8703, 0.6967], ["O", 0.4039, 0.03, 0.9114], ["Si", 0.2645, 0.0715, 0.9065], ["O", 0.0995, 0.0017, 0.6589], ["O", 0.565, 0.8861, 0.5386], ["O", 0.9567, 0.5656, 0.7726], ["Hf", 0.7226, 0.3179, 0.5316], ["O", 0.9454, 0.78, 0.7962], ["O", 0.1803, 0.2197, 0.6912], ["Si", 0.089, 0.2907, 0.9035], ["O", 0.201, 0.0397, 0.8623], ["O", 0.1274, 0.3976, 0.5087], ["Si", 0.2326, 0.7131, 0.835], ["O", 0.4009, 0.4455, 0.9092], ["O", 0.3854, 0.3909, 0.9929], ["O", 0.924, 0.4161, 0.55], ["O", 0.8814, 0.6624, 0.5431], ["O", 0.0964, 0.4368, 0.9012], ["O", 0.601, 0.4808, 0.6405], ["O", 0.7685, 0.752, 0.473], ["Hf", 0.4848, 0.038, 0.7372], ["O", 0.6234, 0.9973, 0.6975], ["O", 0.9335, 0.2928, 0.7232], ["O", 0.6646, 0.0221, 0.8701], ["Hf", 0.9541, 0.8918, 0.6422], ["Hf", 0.8706, 0.0689, 0.5302], ["O", 0.6863, 0.5031, 0.9587], ["Si", 0.7513, 0.9345, 0.7046], ["O", 0.2507, 0.6728, 0.4689], ["Hf", 0.5179, 0.5063, 0.5786], ["O", 0.3679, 0.4388, 0.5462], ["O", 0.9662, 0.1997, 0.6464], ["O", 0.1729, 0.6253, 0.5568], ["Hf", 0.4757, 0.79, 0.5982], ["O", 0.4875, 0.213, 0.7171], ["Hf", 0.8965, 0.7299, 0.7362], ["O", 0.0221, 0.7111, 0.9489], ["O", 0.6883, 0.5441, 0.7914], ["O", 0.8628, 0.0228, 0.6068], ["O", 0.4832, 0.9688, 0.6137], ["O", 0.231, 0.5613, 0.966], ["O", 0.1273, 0.3316, 0.5906], ["O", 0.5213, 0.6618, 0.5447], ["Hf", 0.6938, 0.7458, 0.5362], ["O", 0.7907, 0.8181, 0.672], ["O", 0.6828, 0.0312, 0.9572], ["O", 0.8659, 0.8749, 0.9807], ["Hf", 0.8448, 0.4181, 0.753], ["Si", 0.9635, 0.6467, 0.817], ["Hf", 0.1971, 0.0241, 0.7985], ["Si", 0.9467, 0.1976, 0.8193], ["O", 0.0193, 0.7907, 0.6957], ["O", 0.3092, 0.2339, 0.4738], ["O", 0.8788, 0.4044, 0.4453], ["O", 0.2451, 0.2368, 0.9039], ["O", 0.0372, 0.2405, 0.9482], ["O", 0.3945, 0.4101, 0.6867], ["O", 0.3994, 0.6029, 0.6138], ["Hf", 0.0157, 0.1322, 0.716], ["O", 0.6627, 0.39, 0.7316], ["O", 0.453, 0.1138, 0.5471], ["O", 0.2303, 0.8396, 0.8091], ["O", 0.0925, 0.6447, 0.8429], ["O", 0.6046, 0.6135, 0.4433], ["O", 0.6918, 0.7709, 0.8277], ["Hf", 0.707, 0.6388, 0.6551], ["O", 0.9506, 0.9676, 0.4733], ["O", 0.0617, 0.7946, 0.607], ["O", 0.0027, 0.6215, 0.4651], ["O", 0.0206, 0.183, 0.5385], ["Hf", 0.145, 0.1907, 0.6286], ["Hf", 0.5429, 0.5485, 0.9257], ["Si", 0.3701, 0.3257, 0.8819], ["O", 0.5638, 0.328, 0.5625], ["O", 0.8737, 0.3766, 0.9852], ["Hf", 0.2454, 0.5353, 0.5104], ["O", 0.4692, 0.2115, 0.6285], ["O", 0.8735, 0.0215, 0.6964], ["O", 0.2012, 0.0301, 0.9509], ["Hf", 0.3165, 0.2892, 0.7275], ["O", 0.8068, 0.5889, 0.7089], ["O", 0.4668, 0.4342, 0.7823], ["Hf", 0.5674, 0.1059, 0.913], ["Si", 0.4228, 0.0963, 0.6002], ["O", 0.7717, 0.8673, 0.7497], ["O", 0.8633, 0.0752, 0.8171], ["O", 0.6157, 0.5772, 0.8708], ["Hf", 0.9568, 0.78, 0.4983], ["O", 0.7233, 0.2154, 0.6528], ["O", 0.6033, 0.3101, 0.4837], ["O", 0.2399, 0.4154, 0.7628], ["O", 0.3645, 0.8728, 0.9859], ["O", 0.5354, 0.7333, 0.6583], ["Hf", 0.5714, 0.3061, 0.6685], ["O", 0.6821, 0.7332, 0.5982], ["O", 0.3018, 0.376, 0.8398], ["Hf", 0.1404, 0.6099, 0.9168], ["O", 0.8228, 0.2127, 0.4837], ["O", 0.5382, 0.5994, 0.7254], ["O", 0.5226, 0.0361, 0.473], ["O", 0.8725, 0.3202, 0.8049]]}, "structure_after_r2scan": {"lattice_angstrom": [[10.88, 0.0, 0.0], [0.0, 10.88, 0.0], [0.0, 0.0, 31.67]], "sites_fractional": [["Si", 0.0228, 0.0244, 0.4311], ["Si", 0.2359, 0.2189, 0.4315], ["Si", 0.9712, 0.5085, 0.4335], ["Si", 0.288, 0.7602, 0.4292], ["Si", 0.4764, 0.9786, 0.428], ["Si", 0.7802, 0.2864, 0.4419], ["Si", 0.5184, 0.5182, 0.4216], ["Si", 0.7234, 0.7172, 0.4269], ["Si", 0.1244, 0.382, 0.3956], ["Si", 0.3717, 0.1211, 0.3849], ["Si", 0.1266, 0.8679, 0.3919], ["Si", 0.3807, 0.6294, 0.3811], ["Si", 0.6368, 0.3686, 0.3873], ["Si", 0.8749, 0.1354, 0.3927], ["Si", 0.6274, 0.8764, 0.3884], ["Si", 0.8698, 0.6237, 0.3829], ["Si", 0.0025, 0.2557, 0.347], ["Si", 0.2456, 0.9939, 0.3439], ["Si", 0.0011, 0.7523, 0.3444], ["Si", 0.2463, 0.4976, 0.3452], ["Si", 0.502, 0.2503, 0.3444], ["Si", 0.7541, 0.0056, 0.3464], ["Si", 0.5068, 0.756, 0.3416], ["Si", 0.7468, 0.4966, 0.3416], ["Si", 0.125, 0.125, 0.3006], ["Si", 0.375, 0.375, 0.3006], ["Si", 0.125, 0.625, 0.3006], ["Si", 0.375, 0.875, 0.3006], ["Si", 0.625, 0.125, 0.3006], ["Si", 0.875, 0.375, 0.3006], ["Si", 0.625, 0.625, 0.3006], ["Si", 0.875, 0.875, 0.3006], ["Si", 0.0, 0.0, 0.2576], ["Si", 0.25, 0.25, 0.2576], ["Si", 0.0, 0.5, 0.2576], ["Si", 0.25, 0.75, 0.2576], ["Si", 0.5, 0.0, 0.2576], ["Si", 0.75, 0.25, 0.2576], ["Si", 0.5, 0.5, 0.2576], ["Si", 0.75, 0.75, 0.2576], ["Si", 0.125, 0.375, 0.2147], ["Si", 0.375, 0.125, 0.2147], ["Si", 0.125, 0.875, 0.2147], ["Si", 0.375, 0.625, 0.2147], ["Si", 0.625, 0.375, 0.2147], ["Si", 0.875, 0.125, 0.2147], ["Si", 0.625, 0.875, 0.2147], ["Si", 0.875, 0.625, 0.2147], ["Si", 0.0, 0.25, 0.1718], ["Si", 0.25, 0.0, 0.1718], ["Si", 0.0, 0.75, 0.1718], ["Si", 0.25, 0.5, 0.1718], ["Si", 0.5, 0.25, 0.1718], ["Si", 0.75, 0.0, 0.1718], ["Si", 0.5, 0.75, 0.1718], ["Si", 0.75, 0.5, 0.1718], ["Si", 0.125, 0.125, 0.1288], ["Si", 0.375, 0.375, 0.1288], ["Si", 0.125, 0.625, 0.1288], ["Si", 0.375, 0.875, 0.1288], ["Si", 0.625, 0.125, 0.1288], ["Si", 0.875, 0.375, 0.1288], ["Si", 0.625, 0.625, 0.1288], ["Si", 0.875, 0.875, 0.1288], ["Si", 0.9993, 0.0019, 0.0835], ["Si", 0.2482, 0.2476, 0.0848], ["Si", 0.9983, 0.5035, 0.0843], ["Si", 0.243, 0.7548, 0.0858], ["Si", 0.4989, 0.0018, 0.0842], ["Si", 0.7551, 0.2429, 0.0857], ["Si", 0.5032, 0.5016, 0.0879], ["Si", 0.7475, 0.748, 0.0846], ["Si", 0.123, 0.3747, 0.0419], ["Si", 0.3712, 0.1247, 0.0393], ["Si", 0.1167, 0.8732, 0.0385], ["Si", 0.3779, 0.6315, 0.0479], ["Si", 0.6269, 0.3712, 0.0473], ["Si", 0.8749, 0.1222, 0.0372], ["Si", 0.6216, 0.872, 0.0412], ["Si", 0.8705, 0.6255, 0.039], ["Si", 0.9801, 0.2762, 0.9962], ["Si", 0.2618, 0.979, 0.9966], ["Si", 0.9695, 0.7704, 0.9937], ["Si", 0.2775, 0.4872, 0.0079], ["Si", 0.4839, 0.2784, 0.0029], ["Si", 0.76, 0.9752, 0.9967], ["Si", 0.4679, 0.7706, 0.0002], ["Si", 0.763, 0.4697, 0.0018], ["O", 0.3286, 0.127, 0.7677], ["O", 0.4823, 0.237, 0.8747], ["O", 0.117, 0.8318, 0.5296], ["Hf", 0.7245, 0.9566, 0.8196], ["Si", 0.5889, 0.499, 0.7589], ["O", 0.5067, 0.7014, 0.9563], ["O", 0.2703, 0.7117, 0.8849], ["O", 0.3662, 0.9332, 0.7103], ["O", 0.5446, 0.2439, 0.9583], ["O", 0.861, 0.6042, 0.8475], ["O", 0.129, 0.1215, 0.4463], ["Hf", 0.4678, 0.3126, 0.4986], ["O", 0.8492, 0.8845, 0.5375], ["O", 0.4414, 0.4594, 0.462], ["Si", 0.5726, 0.0269, 0.5205], ["Si", 0.0695, 0.3293, 0.5522], ["Si", 0.7155, 0.6331, 0.8368], ["O", 0.2725, 0.7003, 0.6901], ["Si", 0.8421, 0.1653, 0.627], ["O", 0.2998, 0.1078, 0.6038], ["O", 0.0644, 0.1599, 0.7851], ["O", 0.3078, 0.8141, 0.5871], ["O", 0.3174, 0.6091, 0.8091], ["O", 0.8163, 0.2252, 0.5809], ["Si", 0.871, 0.5438, 0.572], ["O", 0.7322, 0.5101, 0.5527], ["Hf", 0.4131, 0.5991, 0.6768], ["O", 0.0202, 0.2296, 0.865], ["O", 0.5772, 0.999, 0.7878], ["O", 0.8625, 0.5689, 0.6214], ["Si", 0.3355, 0.4641, 0.8], ["O", 0.7036, 0.0899, 0.5286], ["O", 0.3793, 0.8732, 0.4444], ["O", 0.1274, 0.9811, 0.7397], ["Si", 0.1759, 0.764, 0.5709], ["Hf", 0.2065, 0.8711, 0.6943], ["O", 0.4065, 0.0311, 0.9128], ["Si", 0.2674, 0.0727, 0.9069], ["O", 0.1078, 0.9945, 0.6547], ["O", 0.5773, 0.885, 0.5362], ["O", 0.9637, 0.5653, 0.7722], ["Hf", 0.7558, 0.3232, 0.5329], ["O", 0.9567, 0.7799, 0.7953], ["O", 0.1878, 0.2145, 0.6874], ["Si", 0.0905, 0.2928, 0.9045], ["O", 0.2091, 0.0424, 0.8614], ["O", 0.132, 0.3862, 0.5107], ["Si", 0.2385, 0.7128, 0.835], ["O", 0.4026, 0.4482, 0.9087], ["O", 0.3848, 0.3903, 0.9927], ["O", 0.9399, 0.4154, 0.5566], ["O", 0.9006, 0.6638, 0.544], ["O", 0.0987, 0.4389, 0.9019], ["O", 0.6161, 0.4788, 0.6387], ["O", 0.7829, 0.7537, 0.4736], ["Hf", 0.4902, 0.0363, 0.737], ["O", 0.6326, 0.9985, 0.6987], ["O", 0.9447, 0.297, 0.7235], ["O", 0.6675, 0.0301, 0.8704], ["Hf", 0.9602, 0.8845, 0.6414], ["Hf", 0.8868, 0.0668, 0.5309], ["O", 0.6845, 0.5038, 0.9596], ["Si", 0.761, 0.9369, 0.7061], ["O", 0.2644, 0.6732, 0.4702], ["Hf", 0.5247, 0.5024, 0.5766], ["O", 0.3828, 0.4406, 0.5385], ["O", 0.9745, 0.1996, 0.6481], ["O", 0.1865, 0.6196, 0.5568], ["Hf", 0.4883, 0.7915, 0.5977], ["O", 0.4921, 0.2095, 0.7145], ["Hf", 0.9024, 0.7313, 0.7361], ["O", 0.0244, 0.712, 0.9494], ["O", 0.6949, 0.5533, 0.7915], ["O", 0.8673, 0.022, 0.6103], ["O", 0.5016, 0.9706, 0.6124], ["O", 0.2333, 0.5631, 0.9662], ["O", 0.1504, 0.3437, 0.5951], ["O", 0.5382, 0.6624, 0.5475], ["Hf", 0.7118, 0.7495, 0.5368], ["O", 0.798, 0.8175, 0.6744], ["O", 0.68, 0.0276, 0.9581], ["O", 0.8653, 0.874, 0.981], ["Hf", 0.8523, 0.4192, 0.7528], ["Si", 0.9714, 0.6467, 0.8165], ["Hf", 0.2025, 0.0247, 0.7977], ["Si", 0.9523, 0.1993, 0.8195], ["O", 0.0269, 0.7907, 0.6959], ["O", 0.3215, 0.2403, 0.4734], ["O", 0.8617, 0.4164, 0.453], ["O", 0.2468, 0.2387, 0.9045], ["O", 0.0377, 0.2423, 0.9489], ["O", 0.4038, 0.4071, 0.6849], ["O", 0.4074, 0.5912, 0.6132], ["Hf", 0.0249, 0.136, 0.7143], ["O", 0.6682, 0.3917, 0.7334], ["O", 0.4713, 0.113, 0.5458], ["O", 0.2347, 0.8395, 0.8088], ["O", 0.0998, 0.6422, 0.8422], ["O", 0.6166, 0.6187, 0.4421], ["O", 0.701, 0.777, 0.8303], ["Hf", 0.7161, 0.6398, 0.6545], ["O", 0.9635, 0.9713, 0.4766], ["O", 0.0707, 0.7859, 0.6074], ["O", 0.0173, 0.6119, 0.4689], ["O", 0.0417, 0.1789, 0.5548], ["Hf", 0.149, 0.182, 0.6228], ["Hf", 0.5449, 0.552, 0.9259], ["Si", 0.3711, 0.3274, 0.882], ["O", 0.5814, 0.334, 0.5517], ["O", 0.8722, 0.3767, 0.9854], ["Hf", 0.2449, 0.5308, 0.5081], ["O", 0.5017, 0.2192, 0.6233], ["O", 0.8839, 0.0213, 0.6978], ["O", 0.2021, 0.0299, 0.9508], ["Hf", 0.3216, 0.2849, 0.7243], ["O", 0.8119, 0.5894, 0.709], ["O", 0.4783, 0.4375, 0.7861], ["Hf", 0.5686, 0.1087, 0.9146], ["Si", 0.4465, 0.101, 0.5982], ["O", 0.7797, 0.8698, 0.7512], ["O", 0.8667, 0.0786, 0.8176], ["O", 0.6239, 0.5808, 0.8718], ["Hf", 0.9728, 0.779, 0.4974], ["O", 0.7368, 0.216, 0.658], ["O", 0.6528, 0.2987, 0.4758], ["O", 0.2542, 0.4132, 0.7609], ["O", 0.3642, 0.8725, 0.9861], ["O", 0.5421, 0.7281, 0.6567], ["Hf", 0.5835, 0.309, 0.6693], ["O", 0.6999, 0.7436, 0.5992], ["O", 0.3031, 0.3756, 0.8394], ["Hf", 0.1438, 0.6122, 0.9175], ["O", 0.8597, 0.2163, 0.4906], ["O", 0.5379, 0.5969, 0.7258], ["O", 0.533, 0.0441, 0.4714], ["O", 0.8787, 0.3222, 0.8046]]}, "definitions": "The barrier for holes is the channel's valence edge less the insulator's, and that for electrons is the insulator's conduction edge less the channel's. By our own rule, the glass's valence edge passes over one filled level for every 20 anions, which in oxides usually puts it 0.2 to 0.7 eV under the highest, and with nitrogen can put it further. Its conduction edge passes over up to as many empty levels that are spread over fewer than ten atoms.", "run_times": ["r²SCAN and HSE06 on the channel's crystal in our DFT code (8 atoms): 26 s on 16 vCPUs (Intel Xeon).", "melt, quench and vibrations of the glass with PET-MAD, 6 runs (105 atoms): 1,187 to 1,259 s each on 4 vCPUs (Intel Xeon).", "r²SCAN relaxation of the glass in our DFT code, 6 runs (105 atoms): 178 to 429 s each on 16 vCPUs (AMD EPYC, Intel Xeon).", "levels of the glass in our DFT code, once with HSE06 and twice with dielectric-dependent PBE0, 6 runs (105 atoms): 356 to 573 s each on 16 vCPUs (AMD EPYC, Intel Xeon).", "melt and quench of the insulator on the channel with PET-MAD, 10 runs (224 atoms): 800 to 2,045 s each on 16 vCPUs (AMD EPYC, Intel Xeon).", "r²SCAN relaxation of the stack in our DFT code, 10 runs (224 atoms): 134 to 281 s each on 16 vCPUs (AMD EPYC, Intel Xeon)."]}